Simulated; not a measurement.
{"formula": "Fe3Al2B2", "space_group": "P2/m", "property": "plasma frequency and Fermi velocity", "method": {"name": "r²SCAN", "program": "The DFT code and BoltzTraP2 26.3.1", "known_error": "In our tests on 28 metals, its plasma frequencies missed the measured ones by 13% in the median and were mostly too high, most of all in the magnets Fe and FeSn, at 1.7 and 2.6 times the measured."}, "notes": ["BoltzTraP2 interpolated the bands from 614 irreducible k-points. The sums over the Fermi surface are at 300 K, without spin–orbit coupling. The plasma frequency is Drude's, unscreened. All electrons are taken to have one mean free path λ, which isn't calculated. Correlations that make electrons heavier are left out.", "These are the figures of the magnetic order that is given, and can change much with that order.", "The remaining notes are on the crystal's structure and ground state.", "r²SCAN puts the magnetic metals Cr, Fe and Co too low in energy beside many of their compounds, so one that has been made can seem unstable, most of all where that element is among its competing phases.", "r²SCAN can give a metal moments that are too large, or that the real one lacks, and can choose the wrong order."], "values": {"plasma_frequency_eV": 1.79, "rms_fermi_velocity_1e5_m_per_s": 1.8, "resistivity_times_mean_free_path_1e-16_ohm_m2": 29.8, "lowest_plasma_frequency_eV": 1.27, "highest_plasma_frequency_eV": 2.09, "resistivity_times_mean_free_path_along_best_axis_1e-16_ohm_m2": 22.6, "resistivity_times_mean_free_path_along_worst_axis_1e-16_ohm_m2": 53.4}, "structure": {"cell": {"a": 5.744, "b": 2.799, "c": 8.689, "beta": 98.51}, "sites": [["Fe", "2m", 0.0362, 0, 0.2216], ["Fe", "2m", 0.2305, 0, 0.548], ["Fe", "2m", 0.4458, 0, 0.8447], ["Al", "2n", 0.234, 0.5, 0.0114], ["Al", "2n", 0.3989, 0.5, 0.341], ["B", "2n", 0.0289, 0.5, 0.4011], ["B", "2n", 0.228, 0.5, 0.7413]], "relaxed_in": "r²SCAN", "starting_structure": "a calculated one from the Open Quantum Materials Database"}, "ground_state": {"method": "r²SCAN", "program": "dft", "energy_above_hull_meV_per_atom": 3, "magnetic_order": "antiferromagnetic"}, "notes_on_the_results": {"notes": ["The plasma frequency is 2.09 eV at 34° from a, 1.91 at 34° from the normal to the ab plane and 1.27 along b, with a root mean square of 1.79.", "The resistivity times λ is 22.6 × 10⁻¹⁶ Ω m² at 30° from a, 26.5 at 30° from the normal to the ab plane and 53.4 along b, with a harmonic mean of 29.8."]}, "run_times": {"this_property": ["r²SCAN single point with band energies, 6 runs (28 atoms, 336 k-points, spin-polarised): from 44 s (bands at 82 k-points) to 1.9 min (bands at 320 k-points) on 16 vCPUs (AMD EPYC), summing to 8.0 min.", "BoltzTraP2, band interpolation and Boltzmann transport, 3 runs (28 atoms): from 4 s (18 bands, 82 irreducible k-points) to 6 s (20 bands, 614 irreducible k-points) on 4 vCPUs (Intel Xeon), summing to 14 s.", "Together these used 2.2 vCPU-hours."]}}